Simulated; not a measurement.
{"material": "amorphous Ta₅₆Si₄₄ oxide", "family": "amorphous high-κ oxides", "design": {"base": "Ta", "second": "Si", "second_percent": 44, "third": null, "third_percent": 0, "fourth": null, "fourth_percent": 0, "nitrogen": 0}, "nominal_atomic_percent": {"O": 69.51, "Si": 13.41, "Ta": 17.07}, "method": "One cell of this glass, which learned potentials quenched from the melt and DFT then relaxed. One cell's values scatter about the glass's. Springs kept the hot anions from pairing. So fast a quench leaves more disorder than a real glass has, and the composition may really crystallise or unmix. VASP then calculated the cells in r²SCAN+rVV10 at one k-point, without spin. A cell counts as relaxed if no force is over 0.15 eV/Å. A learned potential proposes how the ions follow a strain or a field, and directions in which it slides are pinned. That can leave one cell's modulus a fifth too high. The moduli are Voigt's averages, an upper bound. Neighbours are counted within 1.32 times the cation's usual distance to its three nearest anions, and their means are over the cations. The mean bond length averages each kind of bond's median. The formation energy is from the elements' crystals and molecules, whose runs had their own cutoff and k-meshes, with no correction. The electrons' responses are plain r²SCAN's. The spectrum is of independent electrons on a finer mesh, with the empty bands raised by HSE06's shift. Tauc's line is fitted where α is 30,000 to 200,000 per cm, and no gap is given where it ends well below the cells' lowest transitions. The index is at 633 nm, from ε∞ in a finite field, with that spectrum's dispersion.", "check_against_measurements": {"summary": "Against measurements on dense films and bulk glasses of oxides and oxynitrides, this method's mean error, and its root-mean-square error in a change, were: density 1% low and 5% (45 cases); Young's modulus 18% low and 21% (29 cases); index 1% high and 3% (34 cases); dielectric constant κ 3% low and 37% (76 cases); Tauc gap 13% low and 23% (31 cases, and 1 with no value). Over amorphous materials of all sorts, they were 1% high and 2% for 50 bond lengths, and 1% high and 13% for 53 coordination numbers. No formation energy or thermal conductivity was compared.", "properties": {"density": {"bar": "met", "least_change_taken_as_resolved": "12%"}, "Young's modulus": {"bar": "missed, with an error in a change of 21% (23% among films), against a bar of 11% and 64% for predicting no change", "least_change_taken_as_resolved": "26%"}, "refractive index": {"bar": "missed, with an error in a change of 4.1% among films, against a bar of 3.5% and 19% for predicting no change", "least_change_taken_as_resolved": "7%"}, "dielectric constant κ": {"bar": "missed, with an error in a change of 37% (45% among films), against a bar of 15% and 90% for predicting no change", "least_change_taken_as_resolved": "57%"}, "Tauc gap": {"bar": "missed, with an error in a change of 23%, against a bar of 9% and 39% for predicting no change", "least_change_taken_as_resolved": "26%"}, "mean bond length": {"bar": "missed, with an error in a change of 2.7% among films, against a bar of 2% and 22% for predicting no change", "least_change_taken_as_resolved": "4%"}, "mean coordination number": {"bar": "missed, with an error in a change of 13% (15% among films), against a bar of 10% and 69% for predicting no change", "least_change_taken_as_resolved": "17%"}}}, "atoms_in_the_cell": {"O": 71, "Si": 13, "Ta": 18}, "density_g_per_cm3": 5.151, "youngs_modulus_gpa": 76.003, "mean_coordination": 4.871, "mean_bond_length_angstrom": 1.828, "formation_energy_ev_per_atom": -2.968, "static_dielectric_constant": 11.027, "refractive_index": 1.815, "tauc_gap_ev": 4.804, "bulk_modulus_gpa": 46.396, "shear_modulus_gpa": 30.972, "electronic_dielectric_constant": 3.191, "hse06_gap_between_levels_at_gamma_ev": 4.758, "failures": [], "structure_from_the_learned_potential": {"cubic_cell_side_angstrom": 11.571, "positions_angstrom": {"O": [[2.774, 9.211, 7.309], [0.986, 9.979, 3.168], [4.212, 6.566, 5.954], [4.793, 3.333, 3.578], [8.356, 9.96, 6.052], [11.544, 1.536, 4.7], [5.989, 4.062, 9.912], [4.281, 1.248, 5.359], [9.259, 5.19, 2.187], [7.224, 9.186, 8.656], [6.995, 1.671, 4.348], [10.057, 9.816, 2.979], [9.515, 10.878, 0.422], [3.748, 7.355, 3.604], [8.653, 2.724, 8.846], [11.414, 3.447, 2.156], [8.994, 4.156, 11.219], [7.093, 1.749, 6.856], [7.235, 4.408, 3.546], [5.554, 8.614, 5.464], [4.61, 9.519, 10.61], [11.198, 0.215, 8.605], [6.234, 11.058, 6.748], [1.526, 6.796, 6.404], [2.336, 0.518, 3.147], [5.054, 0.979, 2.548], [9.154, 0.329, 4.133], [1.933, 10.789, 9.326], [3.866, 10.149, 3.51], [6.628, 4.778, 7.449], [11.134, 10.739, 5.593], [11.199, 0.58, 2.06], [6.231, 6.653, 3.914], [2.595, 6.838, 9.066], [4.438, 5.473, 1.596], [5.233, 9.358, 1.499], [7.35, 10.643, 1.891], [4.195, 5.189, 8.271], [8.948, 5.342, 8.932], [8.396, 2.478, 2.144], [10.341, 8.26, 1.011], [4.01, 11.548, 7.995], [10.217, 1.947, 0.129], [6.899, 5.948, 0.978], [1.432, 7.792, 1.921], [1.089, 3.806, 11.531], [0.446, 2.487, 6.868], [8.197, 7.946, 2.484], [8.87, 3.811, 6.464], [0.162, 4.378, 5.032], [9.409, 1.155, 6.676], [2.52, 2.845, 2.033], [1.686, 0.02, 6.858], [2.798, 10.245, 1.13], [3.488, 7.712, 0.496], [6.606, 10.7, 4.321], [10.139, 6.241, 6.555], [1.325, 1.827, 9.77], [11.169, 7.186, 3.992], [2.234, 2.897, 4.807], [0.292, 11.465, 11.208], [7.493, 8.814, 11.311], [3.668, 4.984, 10.862], [5.049, 8.069, 8.19], [4.905, 2.727, 7.887], [1.84, 4.305, 9.085], [7.65, 7.249, 6.738], [5.824, 6.702, 10.44], [1.726, 5.273, 2.12], [10.968, 3.71, 9.498], [6.005, 3.396, 1.04]], "Si": [[4.989, 7.282, 4.702], [1.316, 3.808, 1.563], [10.644, 0.456, 0.54], [0.798, 0.293, 9.756], [3.957, 9.254, 0.524], [2.617, 10.735, 7.858], [2.494, 10.548, 2.732], [5.469, 4.162, 8.39], [9.391, 3.922, 9.687], [0.893, 3.365, 9.991], [8.535, 2.425, 7.256], [3.037, 5.309, 9.437], [0.71, 2.867, 5.311]], "Ta": [[6.91, 9.07, 6.772], [6.083, 8.448, 10.023], [7.633, 6.153, 2.618], [7.749, 0.251, 5.398], [9.676, 3.474, 1.323], [11.386, 8.394, 2.513], [3.06, 6.634, 2.012], [10.888, 11.371, 3.75], [11.44, 0.614, 6.767], [6.536, 2.857, 2.903], [5.604, 10.765, 2.784], [0.072, 6.184, 5.51], [5.508, 4.918, 0.037], [3.395, 2.077, 3.552], [5.11, 1.079, 6.948], [8.358, 5.553, 7.19], [3.443, 7.45, 7.465], [8.569, 9.403, 1.19]]}}, "structure_relaxed_by_dft": {"cubic_cell_side_angstrom": 11.532, "positions_angstrom": {"O": [[2.789, 9.181, 7.271], [0.975, 9.93, 3.153], [4.22, 6.489, 5.935], [4.784, 3.342, 3.593], [8.341, 9.916, 6.025], [11.496, 1.539, 4.694], [5.946, 4.029, 9.873], [4.247, 1.219, 5.323], [9.254, 5.181, 2.195], [7.242, 9.131, 8.624], [6.967, 1.648, 4.338], [10.024, 9.795, 2.934], [9.47, 10.858, 0.405], [3.7, 7.342, 3.599], [8.613, 2.711, 8.83], [11.387, 3.415, 2.171], [8.934, 4.151, 11.197], [7.067, 1.736, 6.84], [7.239, 4.396, 3.561], [5.496, 8.59, 5.442], [4.608, 9.518, 10.57], [11.151, 0.193, 8.587], [6.222, 11.014, 6.733], [1.564, 6.781, 6.398], [2.29, 0.518, 3.172], [5.024, 0.989, 2.544], [9.133, 0.317, 4.121], [1.936, 10.733, 9.31], [3.843, 10.116, 3.524], [6.604, 4.758, 7.414], [11.122, 10.693, 5.571], [11.163, 0.599, 2.047], [6.19, 6.636, 3.877], [2.582, 6.848, 9.053], [4.453, 5.474, 1.6], [5.213, 9.3, 1.515], [7.311, 10.629, 1.876], [4.169, 5.203, 8.248], [8.892, 5.337, 8.902], [8.38, 2.46, 2.155], [10.285, 8.219, 0.966], [4.018, 11.501, 7.998], [10.186, 1.954, 0.101], [6.921, 5.923, 0.956], [1.424, 7.775, 1.883], [1.075, 3.79, 11.491], [0.449, 2.486, 6.866], [8.174, 7.937, 2.496], [8.851, 3.792, 6.435], [0.148, 4.379, 5.021], [9.385, 1.149, 6.659], [2.53, 2.814, 2.008], [1.701, 0.034, 6.85], [2.798, 10.231, 1.132], [3.47, 7.688, 0.459], [6.59, 10.643, 4.312], [10.114, 6.233, 6.556], [1.318, 1.816, 9.725], [11.133, 7.163, 3.972], [2.225, 2.9, 4.799], [0.304, 11.417, 11.185], [7.455, 8.787, 11.28], [3.65, 4.985, 10.848], [5.055, 8.054, 8.149], [4.86, 2.734, 7.823], [1.835, 4.299, 9.054], [7.605, 7.216, 6.655], [5.805, 6.666, 10.402], [1.73, 5.244, 2.117], [10.919, 3.716, 9.465], [5.998, 3.371, 1.046]], "Si": [[4.951, 7.251, 4.683], [1.319, 3.778, 1.558], [10.607, 0.465, 0.53], [0.799, 0.278, 9.728], [3.946, 9.229, 0.516], [2.625, 10.691, 7.844], [2.48, 10.515, 2.736], [5.436, 4.158, 8.346], [9.341, 3.925, 9.664], [0.881, 3.354, 9.948], [8.504, 2.413, 7.24], [3.015, 5.317, 9.425], [0.702, 2.875, 5.304]], "Ta": [[6.88, 9.029, 6.75], [6.06, 8.418, 9.969], [7.619, 6.138, 2.617], [7.735, 0.234, 5.397], [9.652, 3.465, 1.327], [11.329, 8.357, 2.475], [3.047, 6.619, 1.989], [10.879, 11.34, 3.739], [11.412, 0.613, 6.755], [6.518, 2.85, 2.902], [5.582, 10.728, 2.785], [0.088, 6.186, 5.506], [5.51, 4.906, 0.037], [3.395, 2.069, 3.551], [5.082, 1.076, 6.92], [8.337, 5.534, 7.144], [3.426, 7.4, 7.425], [8.539, 9.38, 1.183]]}}, "run_times": ["melt and quench on the learned potential PET-MAD-S 1.6 (with VASP's single points, to correct its pressure), 6 runs (98 to 102 atoms): 6,435 to 11,784 s each on 4 vCPUs (AMD EPYC).", "r²SCAN+rVV10 relaxation in VASP, 6 runs (98 to 102 atoms): 478 to 1,352 s each on 16 vCPUs (AMD EPYC).", "r²SCAN response to a field in VASP, 4 runs (98 to 102 atoms): 1,201 to 3,698 s each on 16 vCPUs (AMD EPYC, Intel Xeon).", "r²SCAN+rVV10 force constants in VASP, 4 runs (98 to 102 atoms): 814 to 1,143 s each on 16 vCPUs (AMD EPYC).", "r²SCAN+rVV10 elastic constants in VASP, 6 runs (98 to 102 atoms): 890 to 1,571 s each on 16 vCPUs (AMD EPYC, Intel Xeon).", "HSE06 levels in VASP, 4 runs (98 to 102 atoms): 170 to 299 s each on 16 vCPUs (AMD EPYC, Intel Xeon).", "r²SCAN optical spectrum in VASP, 4 runs (98 to 102 atoms): 394 to 1,094 s each on 16 vCPUs (AMD EPYC).", "r²SCAN response to a field in VASP (again, by damped steps, as the Born charges had missed their sum rule), 3 runs (98 to 102 atoms): 2,968 to 4,020 s each on 16 vCPUs (AMD EPYC, Intel Xeon)."]}